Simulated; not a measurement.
{"material": "P4/mmm NbIr(101) on Fm-3m VN(100)", "family": "joints between two conductors", "design": {"substrate": "VN", "film": "NbIr", "fit": 1}, "method": "One abrupt interface between two stoichiometric slabs in vacuum, at 0 K, with the film strained to the substrate. Indices are on the axes of each space group's standard setting. Each crystal was relaxed beforehand in r²SCAN+rVV10 in VASP. The learned potential PET-MAD ranked its faces and endings, and with D3 chose the arrangement, and but for magnetic metals and some other magnets set the film's thinning and inner displacements and each slab's far face, which DFT holds as they are. r²SCAN+rVV10 in our DFT code (PAW, 480 eV, dipole correction) relaxed up to 6 Å on each side of the interface, and the same atoms of each slab alone, for up to three pairs of endings. The values are those of the pair with the highest work of separation less the cost of its two cuts, which is the potential's less what the bare slabs gain in DFT.", "check_against_measurements": {"summary": "The works were compared with published values for 30 pairs. The 6 pairs of solid elements, whose values rest on estimated surface energies, were 0.27 J/m² off (root mean square), but the 24 of a metal on a carbide, nitride or boride, mostly measured as liquid drops and then raised by 28% (the median by which the solid metals' calculated surface energies exceed their liquids' measured surface tensions), were 1.3 J/m² too high on average, and their differences hardly beat predicting none (1.15 against 1.26 J/m²). The work functions of 41 faces, nearly all of elements, were 0.31 eV off, and 0.11 eV too low on average. Works between other compounds, and the distance, are unchecked. About a fifth of the library was added after this comparison: most of its magnets, ordered alloys and semimetals, every crystal of over 24 atoms, and those with Pr, Nd or a noble gas.", "properties": {"work of separation": {"bar": "missed, with an error in a change of 1.18 J/m², against a bar of 0.45 and 1.44 for predicting no change", "least_change_taken_as_resolved": "1.45 J/m²"}, "contact potential": {"bar": "missed, with an error in a change of 0.41 eV, against a bar of 0.30 and 0.82 for predicting no change", "least_change_taken_as_resolved": "0.45 eV"}}}, "warnings": ["VN is taken to have no magnetic order, and so has no spin here, whether or not r²SCAN would give it a moment.", "Nothing tests how far the two crystals would react in time, or whether this interface could be grown. Other faces, endings or oxygen contents can give very different values."], "substrate": {"formula": "VN", "space_group": "Fm-3m", "lattice_lengths_A": [4.099, 4.099, 4.099], "face": "(100)", "cells_in_the_ending": 1, "outer_planes_before_relaxing": "VN, VN at 2.0 Å", "on_the_relaxed_bare_face": "each element's outermost atom lies at a depth of 0.0 Å for N and 0.3 Å for V", "bare_work_function_eV": 3.8}, "film": {"formula": "NbIr", "space_group": "P4/mmm", "lattice_lengths_A": [2.853, 2.853, 3.857], "face": "(101)", "cells_in_the_ending": 1, "outer_planes_before_relaxing": "NbIr, NbIr at 2.3 Å", "on_the_relaxed_bare_face": "each element's outermost atom lies at a depth of 0.0 Å for Nb and 0.2 Å for Ir", "note": "The lattice lengths are the unstrained crystal's, and the bare levels the strained film's.", "bare_work_function_eV": 4.37}, "fit": "3 cells of NbIr(101) on 5 of VN(100), with [010] along [011], in 42.0 Å² and 96 atoms; the film is strained by +1.6% and +0.7% in the plane and −1.1% along its normal", "values": {"work_of_separation_J_per_m2": 3.4, "shortest_distance_across_A": 2.06, "contact_potential_eV": 0.57}, "standard_errors": {}, "definitions": {"work_of_separation_J_per_m2": "The energy to part the interface into two relaxed slabs, with the film still strained.", "shortest_distance_across_A": "The shortest distance between an atom of the substrate and one of the film.", "contact_potential_eV": "The film's work function less the substrate's, on the bare faces that join."}, "search": ["the learned potential PET-MAD, with D3's dispersion, relaxed 32 placings, and has a work of separation of 3.58 J/m² for this one", "VN ends, before relaxing and in one cell of its face, in VN, VN at 2.0 Å", "NbIr ends, before relaxing and in one cell of its face, in NbIr, NbIr at 2.3 Å", "NbIr's (101) is (111) on the fcc-like axes that are often used for it"], "other_endings": [], "bonding": "shortest distance across 2.06 Å (Nb–N, the film's atom first); contacts within 1.17 times their covalent radii and 0.7 Å of both atoms' shortest: Nb–N 7.1 per nm² at 2.06–2.11 Å, Ir–V 11.9 per nm² at 2.66–3.08 Å", "structure": {"cell_A": [[2.899, 0.0, 0.0], [0.0, 14.494, 0.0], [0.0, 0.0, 38.4]], "symbols": "V N V N V N V N V N V N V N V N V N V N V N V N V N V N V N V N V N V N V N V N V N V N V N V N V N V N V N V N V N V N Nb Ir Nb Ir Nb Ir Nb Ir Nb Ir Nb Ir Nb Ir Nb Ir Nb Ir Nb Ir Nb Ir Nb Ir Nb Ir Nb Ir Nb Ir Nb Ir Nb Ir Nb Ir", "substrate_atoms": 60, "positions_from_the_learned_potential_A": [[1.45, 1.45, 7.37], [0.0, 2.9, 7.13], [0.0, 14.49, 9.18], [1.45, 1.45, 9.29], [1.45, 1.45, 11.32], [0.0, 0.0, 11.32], [0.0, 14.3, 13.38], [1.46, 1.28, 13.41], [1.45, 1.43, 15.65], [0.01, 14.43, 15.41], [0.01, 14.08, 17.43], [1.46, 1.17, 17.59], [1.45, 4.35, 7.37], [0.0, 5.8, 7.13], [0.0, 2.9, 9.18], [1.45, 4.35, 9.29], [1.45, 4.35, 11.32], [-0.0, 2.9, 11.32], [0.01, 2.67, 13.26], [1.46, 4.12, 13.42], [1.46, 4.2, 15.63], [0.01, 2.8, 15.46], [2.89, 2.73, 17.52], [1.46, 4.33, 17.58], [1.45, 7.25, 7.37], [0.0, 8.7, 7.13], [0.0, 5.79, 9.18], [1.45, 7.24, 9.29], [1.45, 7.25, 11.32], [-0.0, 5.8, 11.32], [0.01, 5.46, 13.25], [1.46, 7.01, 13.29], [1.45, 7.24, 15.22], [0.01, 5.67, 15.35], [0.01, 5.88, 17.37], [1.46, 7.19, 17.25], [1.45, 10.15, 7.37], [0.0, 11.6, 7.13], [0.0, 8.69, 9.18], [1.45, 10.14, 9.29], [1.45, 10.15, 11.32], [-0.0, 8.7, 11.32], [0.01, 8.47, 13.35], [1.46, 9.93, 13.39], [1.45, 10.05, 15.56], [0.01, 8.62, 15.39], [0.01, 8.53, 17.48], [1.46, 9.99, 17.55], [1.45, 13.05, 7.37], [0.0, 0.0, 7.13], [0.0, 11.59, 9.18], [1.45, 13.04, 9.29], [1.45, 13.04, 11.32], [-0.0, 11.6, 11.32], [0.01, 11.28, 13.24], [1.46, 12.83, 13.29], [1.45, 13.01, 15.23], [0.01, 11.48, 15.34], [0.01, 11.44, 17.41], [1.46, 12.8, 17.24], [1.46, 10.38, 31.27], [0.01, 7.96, 31.09], [1.46, 7.92, 28.86], [0.01, 10.29, 29.08], [1.46, 6.22, 26.66], [0.01, 8.64, 26.66], [1.46, 9.35, 24.39], [0.01, 6.93, 24.39], [1.45, 7.58, 22.12], [0.01, 10.04, 22.0], [1.46, 10.02, 19.64], [0.01, 7.42, 19.93], [1.46, 5.55, 31.27], [0.01, 3.13, 31.09], [1.46, 3.09, 28.86], [0.01, 5.46, 29.08], [1.46, 1.39, 26.66], [0.01, 3.81, 26.66], [1.46, 4.52, 24.39], [0.01, 2.1, 24.39], [1.46, 2.77, 22.32], [0.01, 5.19, 21.99], [1.46, 4.98, 19.59], [0.01, 2.77, 20.2], [1.46, 0.72, 31.27], [0.01, 12.79, 31.09], [1.46, 12.75, 28.86], [0.01, 0.63, 29.08], [1.46, 11.06, 26.66], [0.01, 13.47, 26.66], [1.46, 14.18, 24.39], [0.01, 11.76, 24.39], [1.45, 12.45, 22.12], [0.01, 0.36, 22.0], [1.46, 0.55, 19.61], [0.01, 12.56, 19.92]], "relaxed_positions_A": [[1.45, 1.45, 7.37], [0.0, 2.9, 7.13], [0.0, 14.49, 9.18], [1.45, 1.45, 9.29], [1.45, 1.45, 11.32], [0.0, 0.0, 11.32], [0.0, 14.52, 13.32], [1.45, 1.46, 13.41], [1.45, 1.54, 15.66], [0.0, 14.54, 15.4], [0.0, 14.26, 17.36], [1.45, 1.33, 17.64], [1.45, 4.35, 7.37], [0.0, 5.8, 7.13], [0.0, 2.9, 9.18], [1.45, 4.35, 9.29], [1.45, 4.35, 11.32], [0.0, 2.9, 11.32], [-0.0, 2.91, 13.29], [1.45, 4.33, 13.42], [1.45, 4.26, 15.67], [0.0, 2.9, 15.49], [2.9, 2.9, 17.55], [1.45, 4.48, 17.64], [1.45, 7.25, 7.37], [0.0, 8.7, 7.13], [0.0, 5.79, 9.18], [1.45, 7.24, 9.29], [1.45, 7.25, 11.32], [0.0, 5.8, 11.32], [0.01, 5.75, 13.32], [1.45, 7.25, 13.35], [1.45, 7.26, 15.39], [0.0, 5.75, 15.39], [0.0, 6.04, 17.36], [1.45, 7.32, 17.42], [1.45, 10.15, 7.37], [0.0, 11.6, 7.13], [0.0, 8.69, 9.18], [1.45, 10.14, 9.29], [1.45, 10.15, 11.32], [0.0, 8.7, 11.32], [0.01, 8.74, 13.29], [1.45, 10.14, 13.41], [1.45, 10.16, 15.6], [0.0, 8.72, 15.4], [0.0, 8.63, 17.42], [1.45, 10.15, 17.62], [1.45, 13.05, 7.37], [0.0, 0.0, 7.13], [0.0, 11.59, 9.18], [1.45, 13.04, 9.29], [1.45, 13.04, 11.32], [0.0, 11.6, 11.32], [0.0, 11.55, 13.29], [1.45, 13.04, 13.34], [1.45, 13.02, 15.39], [0.0, 11.57, 15.39], [0.0, 11.66, 17.41], [1.45, 12.98, 17.41], [1.45, 10.53, 31.31], [0.01, 8.11, 31.12], [1.45, 8.07, 28.89], [0.0, 10.44, 29.12], [1.45, 6.38, 26.7], [0.0, 8.79, 26.7], [1.45, 9.5, 24.43], [0.0, 7.08, 24.43], [1.45, 7.75, 22.19], [0.0, 10.23, 22.02], [1.45, 10.15, 19.68], [0.0, 7.6, 20.01], [1.45, 5.7, 31.31], [0.01, 3.28, 31.12], [1.45, 3.24, 28.89], [0.0, 5.61, 29.12], [1.45, 1.54, 26.7], [0.0, 3.96, 26.7], [1.45, 4.67, 24.43], [0.0, 2.25, 24.43], [1.45, 2.93, 22.35], [0.0, 5.37, 22.03], [1.45, 5.15, 19.64], [0.0, 2.91, 20.22], [1.45, 0.87, 31.31], [0.01, 12.94, 31.12], [1.45, 12.9, 28.89], [0.0, 0.78, 29.12], [1.45, 11.21, 26.7], [0.0, 13.62, 26.7], [1.45, 14.33, 24.43], [0.0, 11.91, 24.43], [1.45, 12.62, 22.19], [0.0, 0.54, 22.02], [1.45, 0.66, 19.64], [0.0, 12.68, 20.0]], "largest_force_eV_per_A": 0.075}, "run_times": ["structure search with the learned potential PET-MAD and D3 (96 atoms): 160 s on 16 vCPUs (AMD EPYC).", "r²SCAN+rVV10 relaxation of a slab in our DFT code, 3 runs (36 to 96 atoms): 141 to 988 s each on 16 vCPUs (AMD EPYC, Intel Xeon).", "r²SCAN+rVV10 single point of a slab in our DFT code, 3 runs (36 to 96 atoms): 42 to 149 s each on 16 vCPUs (AMD EPYC, Intel Xeon)."]}